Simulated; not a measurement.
{"formula": "Mg3RhAu2", "space_group": "P4/mmm", "property": "relaxed structure and formation energy", "method": {"name": "r²SCAN", "program": "dft", "known_error": "On alloys and other crystals with few anions or none in our tests, it missed measured formation enthalpies by 0.05 eV per atom and volumes by 1.5% on average. Its competing phases and elements may have used any of our builds. Put on one zero, their energies agreed within 0.13 meV per atom in nine of ten, but about one magnetic run in fifty ended in another state."}, "notes": ["A learned potential took the relaxation's first steps, and DFT finished it. No distortion of lower symmetry was looked for, except any that an order of spins or orbitals brings, so the crystal may be unstable against one.", "The values with spin–orbit coupling rest on a further run, with no atom moved. All the others leave it out.", "The hull is built from a list of measured and predicted phases of these elements, in the same method. Most of those were relaxed by a learned potential and then loosely by DFT, which in a few left the potential's cell as it was.", "In our tests the cohesive energies of 22 transition metals missed by 0.4 eV per atom on average, and a compound carries its elements' errors in proportion.", "The states at the Fermi level are averaged over about 0.1 eV.", "A label such as Mg1 counts that element's sites, in the structure's order.", "The formation energy is relative to hcp Mg, fcc Rh and fcc Au.", "Our list of phases has no other structure of this formula, so none was compared."], "values": {"formation_energy_eV_per_atom": -0.582, "energy_above_hull_meV_per_atom": 15, "cohesive_energy_eV_per_atom": 3.48, "band_gap_eV": 0.0, "states_at_fermi_level_per_eV_per_atom": 0.28, "unenhanced_sommerfeld_coefficient_mJ_per_K2_per_mol_of_atoms": 0.67, "density_g_per_cm3": 9.55, "volume_Å3_per_atom": 16.51, "magnetic_order": "none", "formation_energy_with_spin_orbit_eV_per_atom": -0.586, "band_gap_with_spin_orbit_eV": 0.0, "states_at_fermi_level_with_spin_orbit_per_eV_per_atom": 0.29, "dimensions_of_bonding": 3, "is_polar": false, "nearest_neighbours_Å": {"Mg–Rh": 2.69, "Mg–Au": 2.82}, "neighbours": {"Mg1": "8 Au at 2.83 Å and 4 Mg at 3.20 Å", "Mg2": "4 Rh at 2.69 Å, 4 Au at 2.82 Å and 5 Mg (1 at 2.93 and 4 at 3.20 Å)", "Rh": "8 Mg at 2.69 Å and 2 Au at 3.14 Å", "Au": "8 Mg (4 at 2.82 and 4 at 2.83 Å), 1 Rh at 3.14 Å and 4 Au at 3.20 Å"}, "shortest_distances_of_other_pairs_Å": {"Rh–Rh": 3.2}, "lowest_mixture_of_other_formulas": [{"formula": "Mg2RhAu", "space_group": "P4/mmm", "share_of_atoms": 0.667, "formation_energy_eV_per_atom": -0.59, "structure_is_from": "OQMD"}, {"formula": "MgAu", "space_group": "Pm-3m", "share_of_atoms": 0.333, "formation_energy_eV_per_atom": -0.61, "structure_is_from": "the Materials Project"}], "energy_above_that_mixture_meV_per_atom": 15}, "structure": {"cell": {"a": 3.2, "c": 9.674}, "sites": [["Mg", "1a", 0, 0, 0], ["Mg", "2g", 0, 0, 0.3487], ["Rh", "1d", 0.5, 0.5, 0.5], ["Au", "2h", 0.5, 0.5, 0.1753]], "relaxed_in": "r²SCAN", "before_relaxation": {"source": "a calculated one from the Alexandria database", "space_group": "P4/mmm", "cell": {"a": 3.22, "c": 9.848}, "sites": [["Mg", "1a", 0, 0, 0], ["Mg", "2g", 0, 0, 0.3496], ["Rh", "1d", 0.5, 0.5, 0.5], ["Au", "2h", 0.5, 0.5, 0.175]]}}, "notes_on_the_results": {"notes": ["No lower state came from starting with parallel or opposed spins."]}, "run_times": {"relaxation_and_ground_state": ["The learned potential PET-MAD, first guess at the structure, which DFT may not use (6 atoms): 12 s on 4 vCPUs (AMD EPYC).", "r²SCAN single point, 12 runs: from 7 s (6 atoms, 100 k-points, spin-polarised) to 23 s (12 atoms, 200 k-points, spin-polarised, light settings) on 4 vCPUs (AMD EPYC), summing to 2.4 min.", "r²SCAN relaxation (6 atoms, 384 k-points, 7 steps): 16 s on 4 vCPUs (AMD EPYC).", "r²SCAN single point with band energies (6 atoms, 432 k-points, bands at 207 k-points): 21 s on 4 vCPUs (AMD EPYC).", "r²SCAN single point with density of states (6 atoms, 243 k-points, 1,944-point k-mesh for the density of states): 8 s on 4 vCPUs (AMD EPYC).", "r²SCAN+SOC single point with density of states (6 atoms, 243 k-points, 1,944-point k-mesh for the density of states): 12 s on 16 vCPUs (AMD EPYC).", "Together these used 17 vCPU-minutes."]}}